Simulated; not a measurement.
{"formula": "MgV6O5F19", "space_group": "P1", "property": "electric field gradients and quadrupole couplings", "method": {"name": "r²SCAN+U+rVV10 (U = 1 eV on V)", "program": "dft", "known_error": "In our tests on 74 crystals, none a known magnet or with a U, 83 quadrupole couplings lay typically 10% from the measured ones, but small ones can be far off, and in four salts with nearly degenerate d orbitals Fe's Mössbauer splittings were mostly 1.6 to 3 times too large."}, "notes": ["The gradients are for atoms at rest. Vzz is the tensor's principal value of largest size. A coupling is the size of eQVzz/h, for the isotope's tabulated quadrupole moment Q (Stone, IAEA, INDC(NDS)-0833, 2021). A site's number counts its element's sites in the structure's order.", "The gradients are those of the magnetic state, whose order, uneven filling of the orbitals or slight distortion can give a site a gradient or an asymmetry that the structure's symmetry forbids. Where it makes a site's atoms differ, the largest is given. An NQR line leaves out the hyperfine field of that order, which would split it.", "The remaining notes are on the crystal's structure and ground state.", "In our tests on five chlorides and bromides, the gap in r²SCAN with a U was up to 1.5 eV too narrow. We have tested no fluoride, whose gap may be several eV too narrow.", "r²SCAN+U+rVV10 can choose the wrong magnetic order, or give one to a crystal that really has none.", "A U can give moments to a compound with one d electron that really has none, as it does the metal SrVO₃, and VO₂, whose ions really pair."], "caution": "Some of these results are doubtful; see the notes after them.", "structure": {"cell": {"a": 5.367, "b": 5.299, "c": 13.302, "alpha": 78.52, "beta": 89.94, "gamma": 90.36}, "sites": [["Mg", "1a", 0.0075, -0.0055, 0.017], ["V", "1a", 0.2612, 0.3588, 0.8348], ["V", "1a", 0.2894, 0.9233, 0.5144], ["V", "1a", 0.3203, 0.6548, 0.1964], ["V", "1a", 0.6941, 0.8402, 0.8362], ["V", "1a", 0.7533, 0.1741, 0.1983], ["V", "1a", 0.7713, 0.4507, 0.5165], ["O", "1a", 0.4616, 0.6826, 0.508], ["O", "1a", 0.4754, 0.0533, 0.8384], ["O", "1a", 0.477, 0.3792, 0.1999], ["O", "1a", 0.5388, 0.8749, 0.1919], ["O", "1a", 0.5389, 0.5645, 0.8332], ["F", "1a", 0.044, 0.9628, 0.1699], ["F", "1a", 0.0541, 0.264, 0.5224], ["F", "1a", 0.0507, 0.6272, 0.8462], ["F", "1a", 0.2177, 0.3747, 0.7065], ["F", "1a", 0.2755, 0.0845, 0.3874], ["F", "1a", 0.2505, 0.7206, 0.0564], ["F", "1a", 0.265, 0.2596, 0.977], ["F", "1a", 0.2213, 0.6224, 0.3221], ["F", "1a", 0.2696, 0.9065, 0.6458], ["F", "1a", 0.5693, 0.1549, 0.5235], ["F", "1a", 0.7371, 0.4481, 0.6461], ["F", "1a", 0.7935, 0.0581, 0.3267], ["F", "1a", 0.7587, 0.7644, 0.9768], ["F", "1a", 0.7547, 0.2239, 0.0561], ["F", "1a", 0.7447, 0.5292, 0.3843], ["F", "1a", 0.7979, 0.9264, 0.711], ["F", "1a", 0.9694, 0.1163, 0.8635], ["F", "1a", 0.9666, 0.4549, 0.1894], ["F", "1a", 0.9806, 0.7667, 0.5095]], "relaxed_in": "r²SCAN+U+rVV10 (U = 1 eV on V)", "starting_structure": "a calculated one from the Materials Project"}, "values": {"sites": {"Mg": {"Vzz_1e21_V_per_m2": 0.73, "asymmetry": 0.58, "isotope": "25Mg", "quadrupole_coupling_size_MHz": 3.51, "highest_NQR_line_MHz": 0.997}, "V1": {"Vzz_1e21_V_per_m2": 4.3, "asymmetry": 0.2, "Vzz_axis": "towards a neighbouring F", "isotope": "51V", "quadrupole_coupling_size_MHz": 5.41, "highest_NQR_line_MHz": 1.16}, "V2": {"Vzz_1e21_V_per_m2": 9.51, "asymmetry": 0.79, "Vzz_axis": "at 89° to its shortest bond (to O)", "isotope": "51V", "quadrupole_coupling_size_MHz": 12.0, "highest_NQR_line_MHz": 2.39}, "V3": {"Vzz_1e21_V_per_m2": 4.37, "asymmetry": 0.08, "Vzz_axis": "at 64° to its shortest bond (to O)", "isotope": "51V", "quadrupole_coupling_size_MHz": 5.5, "highest_NQR_line_MHz": 1.18}, "V4": {"Vzz_1e21_V_per_m2": 4.4, "asymmetry": 0.03, "Vzz_axis": "at 60° to its shortest bond (to O)", "isotope": "51V", "quadrupole_coupling_size_MHz": 5.53, "highest_NQR_line_MHz": 1.18}, "V5": {"Vzz_1e21_V_per_m2": 4.28, "asymmetry": 0.2, "Vzz_axis": "towards a neighbouring F", "isotope": "51V", "quadrupole_coupling_size_MHz": 5.39, "highest_NQR_line_MHz": 1.15}, "V6": {"Vzz_1e21_V_per_m2": 3.87, "asymmetry": 0.42, "Vzz_axis": "towards a neighbouring F", "isotope": "51V", "quadrupole_coupling_size_MHz": 4.86, "highest_NQR_line_MHz": 1.02}, "O1": {"Vzz_1e21_V_per_m2": -4.18, "asymmetry": 0.35, "isotope": "17O", "quadrupole_coupling_size_MHz": 2.58, "highest_NQR_line_MHz": 0.758}, "O2": {"Vzz_1e21_V_per_m2": 3.02, "asymmetry": 0.52, "isotope": "17O", "quadrupole_coupling_size_MHz": 1.87, "highest_NQR_line_MHz": 0.536}, "O3": {"Vzz_1e21_V_per_m2": -3.97, "asymmetry": 1.0, "isotope": "17O", "quadrupole_coupling_size_MHz": 2.46, "highest_NQR_line_MHz": 0.651}, "O4": {"Vzz_1e21_V_per_m2": 3.07, "asymmetry": 0.52, "isotope": "17O", "quadrupole_coupling_size_MHz": 1.9, "highest_NQR_line_MHz": 0.544}, "O5": {"Vzz_1e21_V_per_m2": -4.04, "asymmetry": 0.95, "isotope": "17O", "quadrupole_coupling_size_MHz": 2.5, "highest_NQR_line_MHz": 0.666}, "F1": {"Vzz_1e21_V_per_m2": 9.51, "asymmetry": 0.46}, "F2": {"Vzz_1e21_V_per_m2": 11.3, "asymmetry": 0.17}, "F3": {"Vzz_1e21_V_per_m2": 11.6, "asymmetry": 0.28}, "F4": {"Vzz_1e21_V_per_m2": 5.15, "asymmetry": 0.19}, "F5": {"Vzz_1e21_V_per_m2": 7.74, "asymmetry": 0.82}, "F6": {"Vzz_1e21_V_per_m2": 9.0, "asymmetry": 0.45}, "F7": {"Vzz_1e21_V_per_m2": 6.41, "asymmetry": 0.43}, "F8": {"Vzz_1e21_V_per_m2": 8.88, "asymmetry": 0.24}, "F9": {"Vzz_1e21_V_per_m2": 7.69, "asymmetry": 0.78}, "F10": {"Vzz_1e21_V_per_m2": 14.6, "asymmetry": 0.05}, "F11": {"Vzz_1e21_V_per_m2": 5.28, "asymmetry": 0.49}, "F12": {"Vzz_1e21_V_per_m2": 5.13, "asymmetry": 0.18}, "F13": {"Vzz_1e21_V_per_m2": 8.96, "asymmetry": 0.42}, "F14": {"Vzz_1e21_V_per_m2": 6.41, "asymmetry": 0.44}, "F15": {"Vzz_1e21_V_per_m2": 5.29, "asymmetry": 0.48}, "F16": {"Vzz_1e21_V_per_m2": 8.73, "asymmetry": 0.24}, "F17": {"Vzz_1e21_V_per_m2": 9.52, "asymmetry": 0.46}, "F18": {"Vzz_1e21_V_per_m2": 11.8, "asymmetry": 0.24}, "F19": {"Vzz_1e21_V_per_m2": 13.0, "asymmetry": 0.09}}}, "ground_state": {"method": "r²SCAN+U+rVV10", "program": "dft", "energy_above_hull_meV_per_atom": 39, "magnetic_order": "antiferromagnetic"}, "notes_on_the_results": {"notes": ["By Löwdin's projections, V2's d orbitals hold 3.01 electrons, and dxy + dx²−y² − (dxz + dyz)/2 − dz² is +0.26, with z along the axis of Vzz; V3's d orbitals hold 3.08 electrons, and dxy + dx²−y² − (dxz + dyz)/2 − dz² is +0.02, with z along the axis of Vzz; V4's d orbitals hold 3.08 electrons, and dxy + dx²−y² − (dxz + dyz)/2 − dz² is +0.03, with z along the axis of Vzz. These counts move charge from anions to cations, so they compare only between sites with like neighbours, and to about 0.03 electron. A positive imbalance makes Vzz more positive, but uneven p orbitals, which aren't counted, often outweigh it.", "Where the asymmetry is near 1, Vzz's sign and axis say little.", "The remaining notes are on the crystal's structure and ground state.", "The crystal's relaxation moved far from the starting structure.", "The electrons with a U may settle in several states, and this is the lowest that a search found in this cell."]}, "run_times": {"this_property": ["r²SCAN+U+rVV10 single point with electric field gradients (62 atoms, 64 k-points, spin-polarised): 32 min on 16 vCPUs (Intel Xeon).", "r²SCAN+U+rVV10 single point (62 atoms, 64 k-points, spin-polarised): 28 min on 16 vCPUs (Intel Xeon).", "Together these used 16 vCPU-hours."]}}